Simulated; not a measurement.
{"formula": "CoNi5", "space_group": "C2/m", "property": "magnetic ground state among collinear orders", "method": {"name": "r²SCAN", "program": "dft", "known_error": "On metals of V to Ni other than oxides and halides in our tests, it told rightly whether a magnet has a net moment or is an antiferromagnet in 82 of 96, made strong magnets' net moments 14% too large on average, and gave moments to 13 of 22 that have no magnetic order. Its competing phases and elements may have used one too. Put on one zero, their energies agreed within 0.13 meV per atom in nine of ten, but about one magnetic run in fifty ended in another state."}, "notes": ["The moments are spins alone, and a site's is that within a sphere whose radius is about 0.4 of its atom's shortest bond.", "A label such as Ni1 counts that element's sites, in the structure's order.", "Moments that are too large can reverse the polarisation's sign, as they do in iron.", "r²SCAN puts the magnetic metals Cr, Fe and Co too low in energy beside many of their compounds, so one that has been made can seem unstable, most of all where that element is among its competing phases.", "In our tests r²SCAN made most magnetic metals' net moments too large, a few by over half. A weak moment can be several times too large, and even a large one may not be real."], "caution": "Some of these results are doubtful; see the notes after them.", "values": {"magnetic_order": "ferromagnetic", "kind_of_order_is_decided_in_this_method": true, "net_moment_μB_per_formula_unit": 5.48, "magnetisation_T": 1.01, "site_moments_μB": {"Co": 1.99, "Ni1": 0.82, "Ni2": 0.79, "Ni3": 0.77}, "spin_polarisation_at_fermi_level_percent": -72, "list_of_orders": [{"order": "parallel spins", "energy_meV_per_magnetic_atom": 0}, {"order": "spins opposed in none of the Ni2–Ni3 pairs at 2.45 Å, none of the Co–Co pairs at 2.45 Å, none of the Co–Ni1 pairs at 2.45 Å and half of the Ni2–Ni2 pairs at 2.46 Å (0.6 to 0.8 μB on Ni)", "energy_meV_per_magnetic_atom": 54}, {"order": "spins opposed in none of the Ni2–Ni3 pairs at 2.45 Å, none of the Co–Co pairs at 2.45 Å, none of the Co–Ni1 pairs at 2.45 Å and half of the Ni2–Ni2 pairs at 2.46 Å", "energy_meV_per_magnetic_atom": 54}]}, "structure": {"cell": {"a": 10.784, "b": 2.454, "c": 4.908, "beta": 103.1}, "sites": [["Co", "2a", 0, 0, 0], ["Ni", "2c", 0, 0, 0.5], ["Ni", "4i", 0.3332, 0, 0.1663], ["Ni", "4i", 0.3346, 0, 0.6666]], "relaxed_in": "r²SCAN", "starting_structure": "a calculated one from the Alexandria database"}, "ground_state": {"method": "r²SCAN", "program": "dft", "energy_above_hull_meV_per_atom": 9}, "notes_on_the_results": {"notes": ["By their coarse meshes of k-points, the list's energies can be several meV off.", "The polarisation is averaged over about 0.1 eV, and is negative since it favours the minority spin.", "This is the lowest state found from 24 collinear starts. The list's distances and energies, per Co or Ni atom, are from rougher runs with fewer k-points, on the structure relaxed from parallel spins. With the two compared states relaxed and with the full k-points, the best other state lies 52 meV per Co or Ni atom higher. The list leaves out further states, from +81 up."]}}